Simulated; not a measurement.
{"formula": "La2PoO2", "space_group": "I4/mmm", "property": "Bader charges", "method": {"name": "r²SCAN, with Bader's analysis of the density", "program": "our DFT code", "known_error": "In our tests on over 100 crystals, our DFT code's and VASP's mean charges of an element differed by 0.01 e in the median, and by about 0.3 e at most, in perchlorates, where our DFT code's match a calculation with all the electrons."}, "notes": ["A Bader charge is not an oxidation state: in a salt it's usually smaller, and in an alloy it also counts how the atoms share the space.", "Our own script averages the atoms' charges, and gives any maximum of the density on a bond between two like atoms of a non-metal or metalloid to those atoms.", "The values leave out spin–orbit coupling.", "The remaining notes are on the crystal's structure and ground state.", "Nearly all the compounds of Po from which the hull is built are copies of like elements' compounds, so a missing competing phase is likelier than usual.", "Without spin–orbit coupling, the gap in r²SCAN of a compound of Pb, Bi or Po can be far wider than the real one, as it is in PbTe and Bi₂Te₃.", "With spin–orbit coupling a gap in r²SCAN is usually too narrow, so it needn't be nearer the real one than the gap without."], "values": {"mean_charges_e": {"La": 2.0, "Po": -1.27, "O": -1.36}, "mean_basin_volumes_Å3": {"La": 20.7, "Po": 46.4, "O": 14.0}}, "structure": {"cell": {"a": 4.171, "c": 13.321}, "sites": [["La", "4e", 0, 0, 0.3384], ["Po", "2a", 0, 0, 0], ["O", "4d", 0, 0.5, 0.25]], "relaxed_in": "r²SCAN", "starting_structure": "a guess, made by putting other elements into another crystal's structure, with its cell estimated from like compounds, by learned potentials and a fit to DFT's volumes"}, "ground_state": {"method": "r²SCAN", "program": "our DFT code", "energy_above_hull_meV_per_atom": 0, "magnetic_order": "none"}, "run_times": {"this_property": ["Our DFT code, r²SCAN single point with Bader charges (5 atoms, 400 k-points): 14 s on 4 vCPUs (Intel Xeon)."]}}